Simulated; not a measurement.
{"formula": "Cr2O3", "space_group": "R-3c", "property": "a U for most anions' p and metals' d shells, and the gap", "method": {"name": "ACBN0, starting from the crystal as relaxed in r²SCAN+U (U = 1 eV on Cr)", "program": "Octopus 16.4; Quantum ESPRESSO 7.5", "run_in": "PBEsol+U by ACBN0", "as_run": ["Octopus calculated a U, less its J, for each shell below, from its own orbitals and occupations by ACBN0, self-consistently in PBEsol, starting from the ground state's magnetic order, without spin–orbit coupling and with no atom moved."], "by_quantity": ["band gap: PBEsol with ACBN0's U's"], "in_general": "ACBN0 gives most anions' p shells and most metals' filled or filling d shells a U, from their Hartree–Fock energy, self-consistently in PBEsol without spin–orbit coupling. Its orbitals aren't orthogonalised, which can change gaps by 1 eV. A magnet starts from its ground state's order, and its orbitals' states aren't searched. On 67 crystals, four magnetic, our tests missed measured gaps by 0.5 eV on average, and by up to 2.4. Octopus calculates the U's and the bands, and Quantum ESPRESSO checks the gap with the same U's. Our own scripts read the gaps from them."}, "notes": ["Octopus calculated a U, less its J, for each shell below, from its own orbitals and occupations by ACBN0, self-consistently in PBEsol, starting from the ground state's magnetic order, without spin–orbit coupling and with no atom moved.", "Hubbard U: Cr 3d 2.53 and O 2p 7.70 eV. No other shell gets one. A state counts towards a U by its share on that shell, so the U is smaller, often by half, where the shell's band mixes with another.", "The band edges were sought on the k-mesh, and at the ground state's own edges and nearest valleys."], "structure": {"cell": {"a": 4.966, "c": 13.635}, "sites": [["Cr", "12c", 0, 0, 0.1525], ["O", "18e", 0.3057, 0, 0.25]], "relaxed_in": "r²SCAN+U (U = 1 eV on Cr)", "starting_structure": "a measured one from the Crystallography Open Database"}, "values": {"band_gap_by_ACBN0_in_eV": 2.48, "mean_U_of_the_most_electronegative_anion's_p_shell_by_ACBN0_in_eV": 7.7}, "notes_on_the_results": {"notes": ["Band gap: those U's give 2.48 eV (Quantum ESPRESSO, which checks it, gives 2.47 eV). In plain PBEsol, on the same structure, the gap is 1.52 eV.", "Moments in those shells, with the ground state's in atomic spheres after them: Cr 3d 2.62 (2.40) μB."]}, "run_times": {"this_calculation": ["Octopus, PBEsol ACBN0 self-consistent DFT+U ground state with a second run without U (10 atoms, 4×4×4 k-mesh, 30×32×30 real-space grid, spin-polarised): 24 min on 16 vCPUs (AMD EPYC)."]}}